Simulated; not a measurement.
{"formula": "ScHfCo10", "space_group": "Pmmm", "property": "magnetic ground state among collinear orders", "method": {"name": "r²SCAN", "program": "dft", "known_error": "On metals of V to Ni other than oxides and halides in our tests, it told rightly whether a magnet has a net moment or is an antiferromagnet in 82 of 96, made strong magnets' net moments 14% too large on average, and gave moments to 13 of 22 that have no magnetic order. Its competing phases and elements may have used any of our builds. Put on one zero, their energies agreed within 0.13 meV per atom in nine of ten, but about one magnetic run in fifty ended in another state."}, "notes": ["The moments are spins alone, and a site's is that within a sphere whose radius is about 0.4 of its atom's shortest bond.", "A label such as Co1 counts that element's sites, in the structure's order.", "The values with spin–orbit coupling rest on a further run, with no atom moved and the spins started along c. All the others leave it out.", "Moments that are too large can reverse the polarisation's sign, as they do in iron.", "r²SCAN puts the magnetic metals Cr, Fe and Co too low in energy beside many of their compounds, so one that has been made can seem unstable, most of all where that element is among its competing phases.", "In our tests r²SCAN made most magnetic metals' net moments too large, a few by over half. A weak moment can be several times too large, and even a large one may not be real."], "caution": "Some of these results are doubtful; see the notes after them.", "structure": {"cell": {"a": 3.951, "b": 4.759, "c": 8.205}, "sites": [["Sc", "1a", 0, 0, 0], ["Hf", "1g", 0, 0.5, 0.5], ["Co", "1d", 0.5, 0, 0.5], ["Co", "1f", 0.5, 0.5, 0], ["Co", "2q", 0, 0, 0.3343], ["Co", "2r", 0, 0.5, 0.1643], ["Co", "4v", 0.5, 0.2503, 0.2512]], "relaxed_in": "r²SCAN", "starting_structure": "a calculated one from the Alexandria database"}, "values": {"magnetic_order": "ferromagnetic", "kind_of_order_is_decided_in_this_method": true, "net_moment_μB_per_formula_unit": 15.41, "magnetisation_T": 1.16, "site_moments_μB": {"Sc": -0.38, "Hf": -0.35, "Co1": 1.84, "Co2": 1.87, "Co3": 1.69, "Co4": 1.77, "Co5": 1.85}, "spin_polarisation_at_fermi_level_percent": -54, "with_spin_orbit": {"sizes_of_spin_moments_μB": {"Sc": 0.38, "Hf": 0.35, "Co": {"from": 1.68, "to": 1.86}}, "net_spin_moment_μB_per_formula_unit": 15.31}, "without_it_on_the_same_k_points": {"sizes_of_spin_moments_μB": {"Sc": 0.38, "Hf": 0.35, "Co": {"from": 1.68, "to": 1.86}}, "net_spin_moment_μB_per_formula_unit": 15.32}, "list_of_orders": [{"order": "parallel spins", "energy_meV_per_magnetic_atom": 0}, {"order": "spins opposed in none of the Co1–Co5 pairs at 2.36 Å, none of the Co2–Co5 pairs at 2.38 Å, half of the Co2–Co4 pairs at 2.39 Å and none of the Co4–Co4 pairs at 2.70 Å", "energy_meV_per_magnetic_atom": 152}, {"order": "spins opposed in none of the Co1–Co5 pairs at 2.36 Å, none of the Co2–Co5 pairs at 2.38 Å, half of the Co2–Co4 pairs at 2.39 Å and all of the Co4–Co4 pairs at 2.70 Å", "energy_meV_per_magnetic_atom": 158}, {"order": "spins opposed in all of the Co1–Co5 pairs at 2.36 Å and none of the Co2–Co5 pairs at 2.38 Å", "energy_meV_per_magnetic_atom": 193}]}, "ground_state": {"method": "r²SCAN", "program": "dft", "energy_above_hull_meV_per_atom": 68}, "notes_on_the_results": {"notes": ["By their coarse meshes of k-points, the list's energies can be several meV off.", "The polarisation is averaged over about 0.1 eV, and is negative since it favours the minority spin.", "The opposed moments on Sc and Hf are too small to count in the order's name, and over 0.5 μB they would make it ferrimagnetic.", "This is the lowest state found from 36 collinear starts. The list's distances and energies, per Co, are from rougher runs with fewer k-points, on the structure relaxed from parallel spins. With the two compared states relaxed and with the full k-points, the best other state lies 137 meV per Co higher. The list leaves out further states, from +160 up."]}}